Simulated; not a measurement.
{"formula": "Li4Ga3Si3O12Br", "space_group": "P-43n", "property": "spin–orbit splittings at the band edges", "method": {"name": "r²SCAN with spin–orbit coupling", "program": "dft", "known_error": "In our tests on 11 semiconductors with no atom heavier than tellurium, r²SCAN's split-off energies were typically 5% under the measured ones (in Carrier and Wei, arXiv:cond-mat/0403409), while its gaps are usually too narrow, and its spin splittings have had only one test against measurement (Sakano et al., arXiv:1205.3005)."}, "notes": ["The bands, and so the gap, were made self-consistent with spin–orbit coupling, with no atom moved.", "The remaining notes are on the crystal's structure and ground state.", "The gap in r²SCAN is typically 20 to 30% too narrow, by our tests."], "structure": {"cell": {"a": 8.551}, "sites": [["Li", "8e", 0.1785, 0.1785, 0.1785], ["Ga", "6c", 0.25, 0.5, 0], ["Si", "6d", 0.25, 0, 0.5], ["O", "24i", 0.0967, 0.3725, 0.6464], ["Br", "2a", 0, 0, 0]], "relaxed_in": "r²SCAN", "starting_structure": "a calculated one from the Materials Project"}, "values": {"r²SCAN_gap_without_the_coupling_eV": 4.76, "r²SCAN_gap_with_the_coupling_eV": 4.64, "valence_top_at": "Γ", "conduction_bottom_at": "Γ", "valence_spin_splitting_meV": 0, "conduction_spin_splitting_meV": 0, "conduction_spin_splitting_coefficient_α_eV_Å": "under 0.05"}, "ground_state": {"method": "r²SCAN", "program": "dft", "energy_above_hull_meV_per_atom": 0, "magnetic_order": "none"}, "notes_on_the_results": {"notes": ["Without the coupling, neither edge is a threefold level that lies clear of the other bands, so no split-off energy is given.", "Spins at the valence edge: the band's two branches lie within 1 meV of each other. At Γ the level is fourfold, or nearly, so no one linear coefficient describes it.", "Spins at the conduction edge: the band's two branches lie within 1 meV of each other. Near Γ they have no splitting that is linear in k, or one with a coefficient under 0.05 eV Å."]}, "run_times": {"this_property": ["r²SCAN+SOC single point with band energies (46 atoms, 3×3×3 k-mesh, with a search for the band edges over many further k-points): 2.2 min on 16 vCPUs (AMD EPYC)."]}}